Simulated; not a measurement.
{"formula": "Na6HfF12", "space_group": "P-1", "property": "orbital make-up of the electronic states", "method": {"name": "r²SCAN, with Löwdin's projections of the states", "program": "our DFT code", "known_error": "In our tests on 61 crystals, our DFT code and VASP agreed within 0.05 eV on a centre and 1 point on a share nine times in ten, but another choice of orbitals often changes a share by 10 to 60% of itself, and typically moves a centre by 0.1 eV, or by 0.3 for an early metal's d and 0.7 for a metal's p."}, "notes": ["Our DFT code projects the states on free atoms' orbitals, made orthogonal by Löwdin's method, and our own script averages over energy, so counts and shares are approximate.", "A shell's centre is the mean energy of the middle 80% of its filled states, over all its element's atoms, and its marks are the means around their 10% and 90% points. Its count includes its share of the bonds, so a formally empty shell has one too.", "What a shell has below the lowest energy that is counted, as in the 2s bands of N, O and F, is left out, so its count can be short.", "Energies are from the valence-band top, and states are counted down to −12 eV. A shell may have gaps between its marks, so its centre is a mean and needn't be a level. Weight in a distant band can pull a mark far out, and the centre too.", "The shares of the highest filled and the lowest empty state are means over any states that are degenerate with them. Those within 0.3 eV can differ, since a flatter band nearby can outweigh that state.", "The rest of the states lies in shells that aren't named, such as most elements' outer s, or in no orbital, as between the atoms. Most metals' empty p shells aren't projected on, so their neighbours' counts and shares take in part of that weight.", "These states are calculated without spin–orbit coupling, which would split Hf 5d.", "The remaining notes are on the crystal's structure and ground state.", "Where the moments lie on non-metals, the gap in r²SCAN can be far narrower than a hybrid functional's.", "r²SCAN can choose the wrong magnetic order, or give one to a crystal that really has none."], "caution": "The crystal's structure or ground state is in some doubt; see the notes after the results.", "values": {"filled_shells": {"Hf 5d": {"electrons_per_atom": 1.5, "centre_eV": -3.72, "lower_mark_eV": -4.2, "upper_mark_eV": -3.3}, "F 2p": {"electrons_per_atom": 5.6, "centre_eV": -2.14, "lower_mark_eV": -3.8, "upper_mark_eV": -0.5}}, "shares_within_0.3_eV_of_the_valence_band_top_percent": {"F 2p": 98, "the rest": 1}, "shares_within_0.3_eV_of_the_conduction_band_bottom_percent": {"F 2p": 98, "the rest": 2}, "shares_of_the_highest_filled_state_percent": {"F 2p": 99, "the rest": 1}, "shares_of_the_lowest_empty_state_percent": {"F 2p": 98, "the rest": 2}}, "structure": {"cell": {"a": 6.443, "b": 6.508, "c": 6.607, "alpha": 102.79, "beta": 95.38, "gamma": 100.01}, "sites": [["Na", "2i", 0.1586, 0.2868, 0.6123], ["Na", "2i", 0.3135, 0.6086, 0.1233], ["Na", "2i", 0.3859, 0.8284, 0.7016], ["Hf", "1a", 0, 0, 0], ["F", "2i", 0.0383, 0.9276, 0.696], ["F", "2i", 0.0692, 0.3041, 0.9771], ["F", "2i", 0.1253, 0.5526, 0.4337], ["F", "2i", 0.3034, 0.9782, 0.0659], ["F", "2i", 0.4162, 0.5396, 0.8023], ["F", "2i", 0.4649, 0.143, 0.5878]], "relaxed_in": "r²SCAN", "starting_structure": "a calculated one from the Alexandria database"}, "ground_state": {"method": "r²SCAN", "program": "our DFT code", "energy_above_hull_meV_per_atom": 58, "magnetic_order": "antiferromagnetic", "kind_of_order_is_decided_in_this_method": false}, "notes_on_the_results": {"notes": ["The remaining notes are on the crystal's structure and ground state.", "The crystal's relaxation began in space group R-3 with 19 atoms in the primitive cell, and didn't keep that symmetry.", "Against the structure on which the magnetic orders were first compared, the lowest one's relaxation strains the crystal by up to 5.2% and shifts atoms by up to 0.25 Å."]}, "run_times": {"this_property": ["Our DFT code, r²SCAN single point with density of states (38 atoms, 4×4×4 k-mesh, 392-point k-mesh for the density of states, spin-polarised): 9.0 min on 16 vCPUs (Intel Xeon)."]}}